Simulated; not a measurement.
{"formula": "Ca16Mg12Zn", "space_group": "Cm", "property": "plasma frequency and Fermi velocity", "method": {"name": "r²SCAN", "program": "The DFT code and BoltzTraP2 26.3.1", "known_error": "In our tests on 28 metals, its plasma frequencies missed the measured ones by 13% in the median and were mostly too high, most of all in the magnets Fe and FeSn, at 1.7 and 2.6 times the measured."}, "notes": ["BoltzTraP2 interpolated the bands from 10422 irreducible k-points. The sums over the Fermi surface are at 300 K, without spin–orbit coupling. The plasma frequency is Drude's, unscreened. All electrons are taken to have one mean free path λ, which isn't calculated. Correlations that make electrons heavier are left out."], "values": {"plasma_frequency_eV": 2.09, "rms_fermi_velocity_1e5_m_per_s": 2.61, "resistivity_times_mean_free_path_1e-16_ohm_m2": 31.8, "lowest_plasma_frequency_eV": 2.03, "highest_plasma_frequency_eV": 2.19, "resistivity_times_mean_free_path_along_best_axis_1e-16_ohm_m2": 29.0, "resistivity_times_mean_free_path_along_worst_axis_1e-16_ohm_m2": 34.4}, "structure": {"cell": {"a": 12.338, "b": 17.118, "c": 10.706, "beta": 124.03}, "sites": [["Ca", "2a", 0, 0, 0], ["Ca", "2a", 0.0139, 0, 0.3514], ["Ca", "2a", 0.2994, 0, 0.0359], ["Ca", "2a", 0.4028, 0, 0.6595], ["Ca", "4b", 0.0278, 0.3023, 0.6513], ["Ca", "4b", 0.0518, 0.3845, 0.362], ["Ca", "4b", 0.2072, 0.2053, 0.0224], ["Ca", "4b", 0.3261, 0.3244, 0.3425], ["Ca", "4b", 0.3529, 0.3453, 0.749], ["Ca", "4b", 0.4446, 0.1486, 0.9332], ["Mg", "2a", 0.6504, 0, 0.1665], ["Mg", "2a", 0.8375, 0, 0.5373], ["Mg", "4b", 0.102, 0.0942, 0.6958], ["Mg", "4b", 0.1901, 0.1872, 0.5143], ["Mg", "4b", 0.2335, 0.4104, 0.9717], ["Mg", "4b", 0.2596, 0.0945, 0.3176], ["Mg", "4b", 0.5001, 0.3114, 0.1583], ["Zn", "2a", 0.6824, 0, 0.689]], "relaxed_in": "r²SCAN", "starting_structure": "a calculated one from the Alexandria database"}, "ground_state": {"method": "r²SCAN", "program": "dft", "energy_above_hull_meV_per_atom": 63, "magnetic_order": "none"}, "notes_on_the_results": {"notes": ["The plasma frequency is 2.19 eV at 9° from a, 2.04 at 9° from the normal to the ab plane and 2.03 along b, with a root mean square of 2.09. On their own k-mesh, these sums have 0.79 states per eV and atom at the Fermi level.", "The resistivity times λ is 29.0 × 10⁻¹⁶ Ω m² at 8° from a, 32.4 at 8° from the normal to the ab plane and 34.4 along b, with a harmonic mean of 31.8."]}, "run_times": {"this_property": ["r²SCAN single point with band energies, 26 runs (29 atoms, 60 k-points): from 2.6 min (bands at 74 k-points) to 22 min (bands at 1,042 k-points) on 16 vCPUs (Intel Xeon), summing to 4.7 h.", "BoltzTraP2, band interpolation and Boltzmann transport, 5 runs (29 atoms, 19 bands): from 3 s (32 irreducible k-points) to 15 s (1,330 irreducible k-points) on 4 vCPUs (AMD EPYC), summing to 34 s.", "BoltzTraP2, band interpolation and Boltzmann transport, 2 runs (29 atoms, 19 bands): 32 s (3,408 irreducible k-points) and 6.3 min (10,422 irreducible k-points) on 32 vCPUs.", "Together these used 79 vCPU-hours."]}}